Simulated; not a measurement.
{"formula": "Hf2Al", "space_group": "I4/mcm", "property": "relaxed structure and formation energy", "method": {"name": "r²SCAN", "program": "dft", "known_error": "On alloys and other crystals with few anions or none in our tests, it missed measured formation enthalpies by 0.05 eV per atom and volumes by 1.5% on average. Its competing phases and elements may have used one too. Put on one zero, their energies agreed within 0.13 meV per atom in nine of ten, but about one magnetic run in fifty ended in another state."}, "notes": ["A learned potential took the relaxation's first steps, and DFT finished it. No distortion of lower symmetry was looked for, except any that an order of spins or orbitals brings, so the crystal may be unstable against one.", "The values with spin–orbit coupling rest on a further run, with no atom moved. All the others leave it out.", "The hull is built from a list of measured and predicted phases of these elements, in the same method. Most of those were relaxed by a learned potential and then loosely by DFT, which in a few left the potential's cell as it was.", "In our tests the cohesive energies of 22 transition metals missed by 0.4 eV per atom on average, and a compound carries its elements' errors in proportion.", "The states at the Fermi level are averaged over about 0.1 eV.", "The formation energy is relative to hcp Hf and fcc Al."], "values": {"formation_energy_eV_per_atom": -0.31, "energy_above_hull_meV_per_atom": 37, "cohesive_energy_eV_per_atom": 5.75, "band_gap_eV": 0.0, "states_at_fermi_level_per_eV_per_atom": 0.87, "unenhanced_sommerfeld_coefficient_mJ_per_K2_per_mol_of_atoms": 2.06, "density_g_per_cm3": 10.5, "volume_Å3_per_atom": 20.25, "magnetic_order": "none", "formation_energy_with_spin_orbit_eV_per_atom": -0.312, "band_gap_with_spin_orbit_eV": 0.0, "states_at_fermi_level_with_spin_orbit_per_eV_per_atom": 0.88, "dimensions_of_bonding": 3, "is_polar": false, "nearest_neighbours_Å": {"Al–Al": 2.62, "Hf–Al": 2.9}, "neighbours": {"Hf": "4 Al at 2.90 Å and 11 Hf at 2.92 to 3.66 Å", "Al": "2 Al at 2.62 Å (180° apart) and 8 Hf at 2.90 Å"}, "lowest_mixture_of_other_formulas": [{"formula": "Hf4Al3", "space_group": "P6/mmm", "share_of_atoms": 0.778, "formation_energy_eV_per_atom": -0.446, "structure_is_from": "the Materials Project"}, {"formula": "Hf", "share_of_atoms": 0.222}], "energy_above_that_mixture_meV_per_atom": 37}, "measured": ["Measured: density 10.283 g/cm³ (X-ray)."], "structure": {"cell": {"a": 6.815, "c": 5.232}, "sites": [["Hf", "8h", 0.1513, 0.6513, 0], ["Al", "4a", 0, 0, 0.25]], "relaxed_in": "r²SCAN", "before_relaxation": {"source": "a calculated one from the Materials Project", "space_group": "I4/mcm", "cell": {"a": 6.812, "c": 5.212}, "sites": [["Hf", "8h", 0.1511, 0.6511, 0], ["Al", "4a", 0, 0, 0.25]]}}, "notes_on_the_results": {"notes": ["Another structure of this formula, one built by analogy in space group P6_3/mmc, lies 1 meV per atom above the crystal, which counts as a tie, and its volume is about 3% smaller.", "The relaxed crystal is itself among the listed phases, one from the Materials Project, and the Materials Project or the COD lists a sample in its space group.", "No lower state came from starting with parallel or opposed spins."]}, "run_times": {"relaxation_and_ground_state": ["r²SCAN single point, 11 runs: from 5 s (6 atoms, 256 k-points, light settings) to 16 s (6 atoms, 256 k-points, spin-polarised, light settings) on 4 vCPUs (AMD EPYC), summing to 1.7 min.", "r²SCAN relaxation (6 atoms, 7×7×7 k-mesh, 5 steps): 8 s on 4 vCPUs (AMD EPYC).", "r²SCAN single point with band energies (6 atoms, 360 k-points, bands at 216 k-points): 11 s on 4 vCPUs (AMD EPYC).", "r²SCAN single point with density of states (6 atoms, 6×6×6 k-mesh, 12×12×12 k-mesh for the density of states): 10 s on 4 vCPUs (AMD EPYC).", "r²SCAN+SOC single point with density of states (6 atoms, 6×6×6 k-mesh, 12×12×12 k-mesh for the density of states): 14 s on 16 vCPUs (AMD EPYC).", "Together these used 13 vCPU-minutes."]}}